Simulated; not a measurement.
{"formula": "Na5Ho4Si4O16F", "space_group": "I-4", "property": "infrared spectrum", "method": {"name": "r²SCAN, from the harmonic vibrations at Γ and the Born charges", "program": "our DFT code", "known_error": "In our tests of r²SCAN on 200 measured infrared and Raman lines of 41 crystals, half of the frequencies were within 1.6% and nine in ten within 7%, soft ones worst, but no intensity was compared with a measurement; none of those tests used our PAW files with 4f in the core."}, "notes": ["By symmetry, the optical modes are 21A, seen in Raman spectra alone; and 22B + 22E, seen in both Raman and infrared spectra.", "Only a few kinds of bond are examined in naming a mode's motion, so it may also stretch others.", "The lines are at their harmonic, transverse frequencies. Stability away from Γ wasn't calculated. Intensities are areas, averaged over directions and for a mole of the formula as it's written. A relative one has the largest as 100, and is null where symmetry forbids the line. Brackets give the direction of the field that is absorbed. Only the main shares of the kinetic energy are given.", "The remaining notes are on the crystal's structure and ground state.", "Ho is calculated as trivalent, with its 4f electrons held in the core, so their moment and levels are left out. Its PAW file is pslibrary's, regenerated with an added f projector that was set by agreement with VASP.", "The gap in r²SCAN is usually too narrow, but the 4f levels that are left out, above all Pr's and Tb's, can really lie inside a wide gap, and make the real one narrower still."], "structure": {"cell": {"a": 11.491, "c": 5.382}, "sites": [["Na", "2a", 0, 0, 0], ["Na", "8g", 0.0892, 0.3947, 0.4903], ["Ho", "8g", 0.1153, 0.8182, 0.4757], ["Si", "8g", 0.1041, 0.2469, 0.9886], ["O", "8g", 0.0333, 0.2063, 0.7412], ["O", "8g", 0.0489, 0.1852, 0.2331], ["O", "8g", 0.1102, 0.3878, 0.0169], ["O", "8g", 0.2036, 0.7629, 0.0693], ["F", "2b", 0, 0, 0.5]], "relaxed_in": "r²SCAN", "starting_structure": "a calculated one from the Materials Project"}, "values": {"infrared_active_lines": 44, "strongest_line_cm-1": 934, "its_intensity_km_per_mol": 3132, "total_intensity_km_per_mol": 17383, "highest_polar_longitudinal_frequency_cm-1": 1040, "lines": [{"frequency_cm-1": 87, "symmetry": "B (∥ c)", "relative_intensity": 0, "raman_active": true, "kinetic_energy": "Na 60%, Ho 26%"}, {"frequency_cm-1": 88, "symmetry": "E (⊥ c)", "relative_intensity": 0, "raman_active": true, "kinetic_energy": "Ho 73%, O 21%"}, {"frequency_cm-1": 101, "symmetry": "B (∥ c)", "relative_intensity": 9, "raman_active": true, "kinetic_energy": "Na 70%, Ho 20%"}, {"frequency_cm-1": 103, "symmetry": "A", "relative_intensity": null, "raman_active": true, "kinetic_energy": "Ho 69%, O 26%"}, {"frequency_cm-1": 110, "symmetry": "A", "relative_intensity": null, "raman_active": true, "kinetic_energy": "Ho 84%"}, {"frequency_cm-1": 112, "symmetry": "E (⊥ c)", "relative_intensity": 0, "raman_active": true, "kinetic_energy": "Na 90%"}, {"frequency_cm-1": 116, "symmetry": "B (∥ c)", "relative_intensity": 4, "raman_active": true, "kinetic_energy": "Na 51%, Ho 39%"}, {"frequency_cm-1": 127, "symmetry": "A", "relative_intensity": null, "raman_active": true, "kinetic_energy": "O 51%, Na 24%, Ho 23%"}, {"frequency_cm-1": 130, "symmetry": "E (⊥ c)", "relative_intensity": 0, "raman_active": true, "kinetic_energy": "Ho 51%, Na 32%"}, {"frequency_cm-1": 149, "symmetry": "B (∥ c)", "relative_intensity": 0, "raman_active": true, "kinetic_energy": "O 41%, Ho 24%, Na 20%"}, {"frequency_cm-1": 155, "symmetry": "A", "relative_intensity": null, "raman_active": true, "kinetic_energy": "Na 62%, O 29%"}, {"frequency_cm-1": 157, "symmetry": "A", "relative_intensity": null, "raman_active": true, "kinetic_energy": "Ho 76%"}, {"frequency_cm-1": 157, "symmetry": "E (⊥ c)", "relative_intensity": 3, "raman_active": true, "kinetic_energy": "Na 46%, O 30%, Ho 20%"}, {"frequency_cm-1": 158, "symmetry": "B (∥ c)", "relative_intensity": 0, "raman_active": true, "kinetic_energy": "Ho 33%, O 31%, Na 22%"}, {"frequency_cm-1": 173, "symmetry": "E (⊥ c)", "relative_intensity": 21, "raman_active": true, "kinetic_energy": "Na 51%, O 21%"}, {"frequency_cm-1": 178, "symmetry": "B (∥ c)", "relative_intensity": 4, "raman_active": true, "kinetic_energy": "O 52%, Na 31%"}, {"frequency_cm-1": 180, "symmetry": "E (⊥ c)", "relative_intensity": 0, "raman_active": true, "kinetic_energy": "O 52%, Na 31%, Ho 16%"}, {"frequency_cm-1": 181, "symmetry": "A", "relative_intensity": null, "raman_active": true, "kinetic_energy": "Na 81%"}, {"frequency_cm-1": 183, "symmetry": "A", "relative_intensity": null, "raman_active": true, "kinetic_energy": "O 79%"}, {"frequency_cm-1": 195, "symmetry": "B (∥ c)", "relative_intensity": 34, "raman_active": true, "kinetic_energy": "O 64%, Ho 23%", "motion": "stretches Ho–O"}, {"frequency_cm-1": 201, "symmetry": "E (⊥ c)", "relative_intensity": 10, "raman_active": true, "kinetic_energy": "Na 45%, Ho 22%, O 22%"}, {"frequency_cm-1": 214, "symmetry": "E (⊥ c)", "relative_intensity": 9, "raman_active": true, "kinetic_energy": "O 46%, Na 28%"}, {"frequency_cm-1": 220, "symmetry": "A", "relative_intensity": null, "raman_active": true, "kinetic_energy": "O 48%, Na 25%, Si 20%", "motion": "shifts SiO₄ groups"}, {"frequency_cm-1": 223, "symmetry": "B (∥ c)", "relative_intensity": 2, "raman_active": true, "kinetic_energy": "Na 34%, O 34%, Ho 27%"}, {"frequency_cm-1": 232, "symmetry": "B (∥ c)", "relative_intensity": 3, "raman_active": true, "kinetic_energy": "Na 36%, O 32%, Ho 16%"}, {"frequency_cm-1": 232, "symmetry": "E (⊥ c)", "relative_intensity": 29, "raman_active": true, "kinetic_energy": "O 57%"}, {"frequency_cm-1": 240, "symmetry": "E (⊥ c)", "relative_intensity": 9, "raman_active": true, "kinetic_energy": "Na 44%, O 43%"}, {"frequency_cm-1": 241, "symmetry": "B (∥ c)", "relative_intensity": 0, "raman_active": true, "kinetic_energy": "Na 49%, O 34%"}, {"frequency_cm-1": 245, "symmetry": "A", "relative_intensity": null, "raman_active": true, "kinetic_energy": "O 57%, Na 33%"}, {"frequency_cm-1": 254, "symmetry": "A", "relative_intensity": null, "raman_active": true, "kinetic_energy": "O 64%, Si 18%", "motion": "stretches Ho–O"}, {"frequency_cm-1": 273, "symmetry": "B (∥ c)", "relative_intensity": 9, "raman_active": true, "kinetic_energy": "F 47%, O 41%"}, {"frequency_cm-1": 274, "symmetry": "A", "relative_intensity": null, "raman_active": true, "kinetic_energy": "O 54%, Na 27%, Si 18%", "motion": "shifts SiO₄ groups"}, {"frequency_cm-1": 276, "symmetry": "E (⊥ c)", "relative_intensity": 36, "raman_active": true, "kinetic_energy": "O 71%", "motion": "stretches Ho–O"}, {"frequency_cm-1": 279, "symmetry": "B (∥ c)", "relative_intensity": 1, "raman_active": true, "kinetic_energy": "O 82%", "motion": "turns SiO₄ groups"}, {"frequency_cm-1": 307, "symmetry": "A", "relative_intensity": null, "raman_active": true, "kinetic_energy": "O 80%", "motion": "turns SiO₄ groups"}, {"frequency_cm-1": 309, "symmetry": "E (⊥ c)", "relative_intensity": 2, "raman_active": true, "kinetic_energy": "O 88%", "motion": "turns SiO₄ groups"}, {"frequency_cm-1": 321, "symmetry": "B (∥ c)", "relative_intensity": 0, "raman_active": true, "kinetic_energy": "O 66%, Si 29%", "motion": "shifts SiO₄ groups"}, {"frequency_cm-1": 324, "symmetry": "E (⊥ c)", "relative_intensity": 1, "raman_active": true, "kinetic_energy": "F 61%, O 29%"}, {"frequency_cm-1": 383, "symmetry": "B (∥ c)", "relative_intensity": 0, "raman_active": true, "kinetic_energy": "O 92%", "motion": "bends SiO₄ groups"}, {"frequency_cm-1": 387, "symmetry": "A", "relative_intensity": null, "raman_active": true, "kinetic_energy": "O 97%", "motion": "bends SiO₄ groups"}, {"frequency_cm-1": 393, "symmetry": "E (⊥ c)", "relative_intensity": 0, "raman_active": true, "kinetic_energy": "O 95%", "motion": "bends SiO₄ groups"}, {"frequency_cm-1": 416, "symmetry": "B (∥ c)", "relative_intensity": 0, "raman_active": true, "kinetic_energy": "O 93%", "motion": "bends SiO₄ groups"}, {"frequency_cm-1": 420, "symmetry": "A", "relative_intensity": null, "raman_active": true, "kinetic_energy": "O 98%", "motion": "bends SiO₄ groups"}, {"frequency_cm-1": 444, "symmetry": "E (⊥ c)", "relative_intensity": 0, "raman_active": true, "kinetic_energy": "O 87%", "motion": "bends SiO₄ groups"}, {"frequency_cm-1": 493, "symmetry": "B (∥ c)", "relative_intensity": 4, "raman_active": true, "kinetic_energy": "O 66%, Si 32%", "motion": "bends SiO₄ groups"}, {"frequency_cm-1": 497, "symmetry": "A", "relative_intensity": null, "raman_active": true, "kinetic_energy": "O 72%, Si 27%", "motion": "bends SiO₄ groups"}, {"frequency_cm-1": 508, "symmetry": "E (⊥ c)", "relative_intensity": 45, "raman_active": true, "kinetic_energy": "O 70%, Si 29%", "motion": "bends SiO₄ groups"}, {"frequency_cm-1": 521, "symmetry": "A", "relative_intensity": null, "raman_active": true, "kinetic_energy": "O 73%, Si 26%", "motion": "bends SiO₄ groups"}, {"frequency_cm-1": 524, "symmetry": "B (∥ c)", "relative_intensity": 8, "raman_active": true, "kinetic_energy": "O 68%, Si 31%", "motion": "bends SiO₄ groups"}, {"frequency_cm-1": 539, "symmetry": "E (⊥ c)", "relative_intensity": 13, "raman_active": true, "kinetic_energy": "O 74%, Si 25%", "motion": "bends SiO₄ groups"}, {"frequency_cm-1": 549, "symmetry": "A", "relative_intensity": null, "raman_active": true, "kinetic_energy": "O 75%, Si 24%", "motion": "bends SiO₄ groups"}, {"frequency_cm-1": 570, "symmetry": "E (⊥ c)", "relative_intensity": 0, "raman_active": true, "kinetic_energy": "O 85%", "motion": "bends SiO₄ groups"}, {"frequency_cm-1": 572, "symmetry": "B (∥ c)", "relative_intensity": 2, "raman_active": true, "kinetic_energy": "O 88%", "motion": "bends SiO₄ groups"}, {"frequency_cm-1": 861, "symmetry": "A", "relative_intensity": null, "raman_active": true, "kinetic_energy": "O 89%", "motion": "stretches Si–O"}, {"frequency_cm-1": 864, "symmetry": "B (∥ c)", "relative_intensity": 2, "raman_active": true, "kinetic_energy": "O 92%", "motion": "stretches Si–O"}, {"frequency_cm-1": 872, "symmetry": "E (⊥ c)", "relative_intensity": 20, "raman_active": true, "kinetic_energy": "O 92%", "motion": "stretches Si–O"}, {"frequency_cm-1": 904, "symmetry": "E (⊥ c)", "relative_intensity": 65, "raman_active": true, "kinetic_energy": "O 66%, Si 34%", "motion": "stretches Si–O antisymmetrically"}, {"frequency_cm-1": 911, "symmetry": "A", "relative_intensity": null, "raman_active": true, "kinetic_energy": "O 67%, Si 33%", "motion": "stretches Si–O antisymmetrically"}, {"frequency_cm-1": 914, "symmetry": "B (∥ c)", "relative_intensity": 25, "raman_active": true, "kinetic_energy": "O 60%, Si 39%", "motion": "stretches Si–O antisymmetrically"}, {"frequency_cm-1": 927, "symmetry": "A", "relative_intensity": null, "raman_active": true, "kinetic_energy": "O 58%, Si 42%", "motion": "stretches Si–O antisymmetrically"}, {"frequency_cm-1": 934, "symmetry": "B (∥ c)", "relative_intensity": 100, "raman_active": true, "kinetic_energy": "O 58%, Si 42%", "motion": "stretches Si–O antisymmetrically"}, {"frequency_cm-1": 935, "symmetry": "E (⊥ c)", "relative_intensity": 20, "raman_active": true, "kinetic_energy": "O 58%, Si 42%", "motion": "stretches Si–O antisymmetrically"}, {"frequency_cm-1": 969, "symmetry": "E (⊥ c)", "relative_intensity": 61, "raman_active": true, "kinetic_energy": "O 59%, Si 41%", "motion": "stretches Si–O antisymmetrically"}, {"frequency_cm-1": 978, "symmetry": "B (∥ c)", "relative_intensity": 0, "raman_active": true, "kinetic_energy": "O 61%, Si 39%", "motion": "stretches Si–O antisymmetrically"}, {"frequency_cm-1": 981, "symmetry": "A", "relative_intensity": null, "raman_active": true, "kinetic_energy": "O 58%, Si 42%", "motion": "stretches Si–O antisymmetrically"}]}, "ground_state": {"method": "r²SCAN", "program": "our DFT code", "energy_above_hull_meV_per_atom": 0, "magnetic_order_without_4f_moments": "none"}, "notes_on_the_results": {"notes": ["The Born charges, as means over directions and each element's atoms, are 1.12 for Na, 3.67 for Ho, 2.94 for Si, −1.92 for O and −1.40 for F. A line's dipole needn't follow from the mean Born charges, since their principal values run from 2.30 to 3.37 for Si, from −2.92 to −1.19 for O and from −1.64 to −0.92 for F."]}, "run_times": {"this_property": ["Our DFT code, r²SCAN DFPT Γ-point phonons, permittivity and Born charges with their ground state (30 atoms, 24 k-points): 10 min on 16 vCPUs (AMD EPYC)."]}}